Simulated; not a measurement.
{"formula": "LiPr2IrO6", "space_group": "P2_1/c", "property": "magnetic ordering temperature, exchange couplings and magnons", "method": {"name": "r²SCAN fit to collinear orders' energies, with a classical Monte Carlo", "program": "Our DFT code and UppASD 6.0.2", "known_error": "On insulators in our tests, it came within a quarter of the measured ordering temperature for 8 of 17, and was mostly too high."}, "notes": ["These values belong to the calculated collinear order, which may well not be the real one, and another order would have others.", "The couplings are from the energies of collinear orders, with the relaxed crystal held. 17 runs were made, in cells of up to 40 atoms. The k-meshes have 36 to 72 points.", "The model leaves out anisotropy, which can hold a collinear order against a small gain.", "The Curie–Weiss temperature is much rougher than an ordering temperature, and can have the wrong sign where couplings compete.", "A coupling's neighbours are the number of such pairs that an atom of its first site has, on average.", "With the same couplings, quantum spins S would have mean-field and Curie–Weiss temperatures (S + 1)/S times as large as these classical ones.", "The values leave out spin–orbit coupling.", "The remaining notes are on the crystal's structure and ground state.", "Pr is calculated as trivalent, with its 4f electrons held in the core, so their moment and levels are left out. Its PAW file is pslibrary's, regenerated with an added f projector that was set by agreement with VASP.", "Pr's filled 4f level can really lie above the anions' bands, and narrow the gap greatly.", "The ground state's values with spin–orbit coupling are our DFT code's without it, plus the changes that VASP finds in r²SCAN, since our DFT code can't add it with our PAW files that hold 4f electrons in the core.", "The magnetic orders were compared without spin–orbit coupling, which is strong on Ir, and can change which is lowest.", "r²SCAN can choose the wrong magnetic order, or give one to a crystal that really has none."], "caution": "Some of these results are doubtful; see the notes after them.", "structure": {"cell": {"a": 5.446, "b": 5.708, "c": 9.432, "beta": 123.65}, "sites": [["Li", "2a", 0, 0, 0], ["Pr", "4e", 0.2316, 0.0639, 0.7459], ["Ir", "2d", 0.5, 0, 0.5], ["O", "4e", 0.1586, 0.1942, 0.4537], ["O", "4e", 0.2726, 0.7183, 0.4558], ["O", "4e", 0.3367, 0.0221, 0.2524]], "relaxed_in": "r²SCAN", "starting_structure": "a measured one from the Crystallography Open Database"}, "values": {"neel_temperature_without_4f_moments_K": null, "mean_field_temperature_without_4f_moments_K": null, "curie_weiss_temperature_without_4f_moments_K": 18, "model_keeps_the_order": false, "magnon_bandwidth_meV": null, "mean_spins_with_what_they_induce_μB": {"Ir": 2.0}, "chief_couplings": [{"pair": "Ir–Ir", "distance_Å": 5.45, "neighbours": 2, "spins": "parallel", "J_meV": 0.52}, {"pair": "Ir–Ir", "distance_Å": 5.51, "neighbours": 4, "spins": "half opposed", "J_meV": 1.02}, {"pair": "Ir–Ir", "distance_Å": 5.62, "neighbours": 4, "spins": "half opposed", "J_meV": 3.32}, {"pair": "Ir–Ir", "distance_Å": 5.71, "neighbours": 2, "spins": "opposed", "J_meV": -5.75}, {"pair": "Ir–Ir", "distance_Å": 7.85, "neighbours": 2, "spins": "parallel", "J_meV": -0.69}, {"pair": "Ir–Ir", "distance_Å": 7.89, "neighbours": 2, "spins": "opposed", "J_meV": -0.42}]}, "ground_state": {"method": "r²SCAN", "program": "our DFT code", "energy_above_hull_meV_per_atom": 0, "magnetic_order_without_4f_moments": "antiferromagnetic"}, "notes_on_the_results": {"notes": ["They are fitted to E = −Σ J e·e over pairs of unit vectors, so a positive J favours parallel spins. There are 6 couplings, out to 7.9 Å, which take in those of longer bonds. The fit misses the energies by 0.36 meV per spin, where those energies span 22 meV per spin. So large a misfit could hide weak couplings that matter, so the results are rough. The 4f spins of Pr are left out, since those electrons are held in the core. So these results are for the other spins alone. In the real crystal the 4f spins couple to those, which can change the order, its temperature and its magnons, most where the other spins' own couplings are weak. One of the orders lies 1.2 meV per spin below the calculated order.", "All of one atom's couplings add up to: Ir +12.0 meV. In such a sum each counts as positive where it favours this order. In the model, parallel spins lie 3.7 meV per spin above this order, with the structure held.", "Cooled in UppASD, the model ends in a spiral or canted state, 1.5 meV per spin below this order. That gain is 20.3% of the cooled state's energy. In that state the Ir–Ir pairs at 5.62 Å that are opposed in this order have a mean cosine of +0.26, and the Ir–Ir pairs at 5.62 Å that are parallel in this order have a mean cosine of +0.26.", "In a classical Monte Carlo (UppASD) the cooled state orders at 21 K, against 58 K in mean field. Since that state isn't the collinear order that was calculated, neither of its temperatures is given as a value.", "The remaining notes are on the crystal's structure and ground state.", "The ground state's band edges weren't searched for again with spin–orbit coupling, so its gap with that may be too wide.", "Without a U, the gap in r²SCAN of a compound with moments on an open d shell can be several times too narrow.", "By the formula's charges, its Ir has four 5d electrons, and in an octahedron spin–orbit coupling usually leaves such an ion with no moment (J = 0). So the real crystal may well have no moments on Ir, and no order of them. In our tests K₂OsBr₆ and Ba₂YIrO₆ kept their moments even with the coupling, though both are really non-magnetic (Warzanowski et al., doi:10.1103/PhysRevB.108.125120, 2023; and Hammerath et al., arXiv:1707.06027, 2017)."]}, "run_times": {"this_property": ["Our DFT code, r²SCAN single point, 17 runs (spin-polarised): from 10 s (40 atoms, 45 k-points) to 79 s (40 atoms, 48 k-points) on 16 vCPUs (AMD EPYC), summing to 8.3 min.", "UppASD, classical Heisenberg Monte Carlo temperature scan with the model's ground state (4 spins and 32 couplings per cell, supercells of some thousands of spins): 64 s on 16 vCPUs (AMD EPYC).", "Together these used 2.5 vCPU-hours."]}}